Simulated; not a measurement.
{"formula": "Li2Hg(HF2)F4", "space_group": "C2/m", "property": "Bader charges", "method": {"name": "r²SCAN, with Bader's analysis of the density", "program": "our DFT code", "known_error": "In our tests on over 100 crystals, our DFT code's and VASP's mean charges of an element differed by 0.01 e in the median, and by about 0.3 e at most, in perchlorates, where our DFT code's match a calculation with all the electrons."}, "notes": ["Sites are numbered by element in the order of the structure's list, and are given only where an element's atoms differ by 0.05 e or more.", "A Bader charge is not an oxidation state: in a salt it's usually smaller, and in an alloy it also counts how the atoms share the space.", "Our own script averages the atoms' charges, and gives any maximum of the density on a bond between two like atoms of a non-metal or metalloid to those atoms.", "The values leave out spin–orbit coupling.", "The remaining notes are on the crystal's structure and ground state.", "r²SCAN can choose the wrong magnetic order, or give one to a crystal that really has none."], "structure": {"cell": {"a": 5.577, "b": 8.569, "c": 4.517, "beta": 95.95}, "sites": [["Li", "4g", 0, 0.3308, 0], ["Hg", "2c", 0, 0, 0.5], ["H", "2d", 0, 0.5, 0.5], ["F", "4i", 0.4019, 0, 0.267], ["F", "8j", 0.1626, 0.1696, 0.7752]], "relaxed_in": "r²SCAN", "starting_structure": "a calculated one from the Alexandria database"}, "values": {"mean_charges_e": {"Li": 0.92, "Hg": 1.62, "H": 0.73, "F": -0.7}, "charges_of_unlike_sites_e": {"F1": -0.8, "F2": -0.65}, "mean_basin_volumes_Å3": {"Li": 2.9, "Hg": 16.4, "H": 0.8, "F": 14.1}}, "ground_state": {"method": "r²SCAN", "program": "our DFT code", "energy_above_hull_meV_per_atom": 4, "magnetic_order": "antiferromagnetic"}, "notes_on_the_results": {"notes": ["The remaining notes are on the crystal's structure and ground state.", "At its size, the gap in r²SCAN is typically 20 to 40% too narrow, by our tests, and can be under half the real one."]}, "run_times": {"this_property": ["Our DFT code, r²SCAN single point with Bader charges (20 atoms, 180 k-points, spin-polarised): 24 s on 16 vCPUs (Intel Xeon)."]}}